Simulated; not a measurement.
{"formula": "K2S", "space_group": "P6_3/mmc", "property": "lattice thermal conductivity", "of": {"temperature_K": 300}, "method": {"name": "harmonic phonons by finite displacements in r²SCAN+rVV10", "program": "Our DFT code for the forces and phonopy 4.13 for the interpolation, with our own scripts for the force constants and sums", "known_error": "In our tests of r²SCAN, 11 of 136 crystals with a measured structure had an imaginary mode, and in 7 crystals whose lowest mode was at 20i to 73i cm⁻¹, VASP's lay within 9 cm⁻¹ of it."}, "notes": ["The remaining notes are on the crystal's structure and ground state.", "A real form can lie above another if it is made at high pressure or temperature. DFT can also misrank two forms, as r²SCAN puts rutile above anatase, and hcp Co above bcc.", "The gap in r²SCAN+rVV10 is typically 20 to 30% too narrow, by our tests."], "caution": "Some of these results are doubtful; see the notes after them.", "structure": {"cell": {"a": 5.24, "c": 6.962}, "sites": [["K", "2a", 0, 0, 0], ["K", "2c", "1/3", "2/3", 0.25], ["S", "2d", "1/3", "2/3", 0.75]], "relaxed_in": "r²SCAN+rVV10", "starting_structure": "a calculated one from the Materials Project"}, "values": {"conductivity_W_per_m_K": null}, "ground_state": {"method": "r²SCAN+rVV10", "program": "our DFT code", "energy_above_hull_meV_per_atom": 41, "magnetic_order": "none"}, "notes_on_the_results": {"notes": ["No conductivity was calculated, since the Boltzmann equation needs every phonon to be real.", "There are imaginary modes at 5 of the 12 wavevectors that were calculated. The lowest calculated mode is 44i cm⁻¹ at M. It has 100% of its kinetic energy on K. K moves furthest. So the crystal would distort at 0 K, unless zero-point motion prevents it. Heat can make such a structure stable, which harmonic phonons can't show.", "The remaining notes are on the crystal's structure and ground state.", "The crystal lies 41 meV per atom above another structure of this formula, a measured one (COD 1011375) in space group Fm-3m."]}, "run_times": {"this_property": ["Our DFT code, r²SCAN+rVV10 single point, 7 runs (6 atoms, 192 k-points): 7 to 22 s each on 4 vCPUs (Intel Xeon), summing to 2.1 min.", "Our DFT code, r²SCAN+rVV10 single point, 38 runs: from 6 s (12 atoms, 96 k-points) to 44 s (24 atoms, 48 k-points) on 16 vCPUs, summing to 13 min.", "Our DFT code, r²SCAN DFPT permittivity and Born charges with their ground state (6 atoms, 100 k-points, further k-points of its own for the field's response): 16 s on 4 vCPUs (Intel Xeon).", "phonopy, phonon spectrum and thermal properties from given force constants (6 atoms): 1 s on 4 vCPUs (AMD EPYC).", "phonopy, phonon density of states from given force constants (6 atoms): 2 s on 4 vCPUs (AMD EPYC).", "Together these used 3.5 vCPU-hours."]}}